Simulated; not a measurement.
{"formula": "Co5MnO12", "space_group": "C2/m", "property": "relaxed structure and formation energy", "method": {"name": "r²SCAN+U+rVV10 (U = 2.3 eV on Co and 1.7 eV on Mn)", "program": "dft", "known_error": "On oxides and halides with a U in our tests, it missed measured formation enthalpies by 0.03 eV per atom and volumes by 2% on average. Its competing phases and elements may have used any of our builds. Put on one zero, their energies agreed within 0.13 meV per atom in nine of ten, but about one magnetic run in fifty ended in another state."}, "notes": ["A learned potential took the relaxation's first steps, and DFT finished it. No distortion of lower symmetry was looked for, except any that an order of spins or orbitals brings, so the crystal may be unstable against one.", "The hull is built from a list of measured and predicted phases of these elements, in the same method. Most of those were relaxed by a learned potential and then loosely by DFT, which in a few left the potential's cell as it was.", "The energies of the metals with a U, and of O₂, F₂ and Cl₂, each have a shift that is fitted to measured formation enthalpies.", "A label such as Co1 counts that element's sites, in the structure's order.", "The formation energy is relative to Co's fitted energy, Mn's fitted energy and O₂'s fitted energy.", "Our list of phases has no other structure of this formula, so none was compared.", "In our tests on oxides, the gap in r²SCAN with a U missed measured ones by 0.5 eV on average, and was about as often too wide as too narrow.", "r²SCAN+U+rVV10 can choose the wrong magnetic order, or give one to a crystal that really has none."], "caution": "Some of these results are doubtful; see the notes after them.", "values": {"formation_energy_eV_per_atom": -0.963, "energy_above_hull_meV_per_atom": 183, "band_gap_eV": 1.35, "density_g_per_cm3": 5.02, "volume_Å3_per_atom": 9.96, "magnetic_order": "antiferromagnetic", "kind_of_order_is_decided_in_this_method": true, "net_moment_μB_per_formula_unit": 0.0, "dimensions_of_bonding": 2, "is_polar": false, "nearest_neighbours_Å": {"Co–O": 1.86, "Mn–O": 1.89}, "neighbours": {"Co1, Co2 and Co3": "6 O at 1.86 to 1.88 Å [CoO₆ octahedron, angles 82 to 98°]", "Mn": "6 O at 1.89 Å [MnO₆ octahedron, angles 82 to 98°]", "O1 and O4": "2 Co at 1.86 to 1.88 Å and 1 Mn at 1.89 Å", "O2 and O3": "3 Co at 1.87 to 1.88 Å"}, "shortest_distances_of_other_pairs_Å": {"Co–Mn": 2.8, "Co–Co": 2.8}, "lowest_mixture_of_other_formulas": [{"formula": "Co3O4", "space_group": "Fd-3m", "share_of_atoms": 0.648, "formation_energy_eV_per_atom": -1.294, "structure_is_from": "the Materials Project"}, {"formula": "O2", "share_of_atoms": 0.185}, {"formula": "MnO2", "space_group": "P4_2/mnm", "share_of_atoms": 0.167, "formation_energy_eV_per_atom": -1.849, "structure_is_from": "the Materials Project"}], "energy_above_that_mixture_meV_per_atom": 183}, "structure": {"cell": {"a": 4.902, "b": 8.388, "c": 8.879, "beta": 79.06}, "sites": [["Co", "2a", 0, 0, 0], ["Co", "4g", 0, 0.3333, 0], ["Co", "4h", 0, 0.1667, 0.5], ["Mn", "2d", 0, 0.5, 0.5], ["O", "4i", 0.2022, 0, 0.392], ["O", "4i", 0.3695, 0, 0.8935], ["O", "8j", 0.1306, 0.1666, 0.1062], ["O", "8j", 0.2053, 0.331, 0.392]], "relaxed_in": "r²SCAN+U+rVV10 (U = 2.3 eV on Co and 1.7 eV on Mn)", "before_relaxation": {"source": "a calculated one from the Materials Project", "space_group": "C2/m", "cell": {"a": 4.921, "b": 8.538, "c": 9.483, "beta": 90.1}, "sites": [["Co", "2a", 0, 0, 0], ["Co", "4g", 0, 0.3333, 0], ["Co", "4h", 0, 0.1667, 0.5], ["Mn", "2d", 0, 0.5, 0.5], ["O", "4i", 0.1609, 0, 0.3995], ["O", "4i", 0.3331, 0, 0.9015], ["O", "8j", 0.1669, 0.1666, 0.0985], ["O", "8j", 0.1689, 0.3307, 0.3995]]}}, "notes_on_the_results": {"notes": ["Through their 6 O, Co1 and Co2 each share edges with 6 Co. Through its 6 O, Co3 shares edges with 3 Co and 3 Mn. Through its 6 O, Mn shares edges with 6 Co.", "The strongest bonds, judged by their lengths, form layers, and the shortest contact between those is O–O at 2.96 Å.", "Occupations of the d shells' natural orbitals, out of 1 for each spin, with U = 2.3 eV on Co and 1.7 eV on Mn: Co1, majority 0.99 × 3, 0.56, 0.55 and minority 0.99 × 2, 0.45, 0.40, 0.14; Co2, majority 0.99 × 3, 0.56, 0.55 and minority 0.99 × 2, 0.45, 0.40, 0.14; Co3, majority 0.99 × 3, 0.55, 0.54 and minority 0.99 × 2, 0.46, 0.40, 0.15; Mn, majority 0.99 × 3, 0.50 × 2 and minority 0.34, 0.33, 0.12, 0.11 × 2.", "The electrons with a U may settle in several states, and this is the lowest that a search found in this cell.", "Whether the band gap is direct is left open, since the calculated cell, of 36 atoms, is nearly 6 copies of a smaller one, whose bands it folds together."]}, "run_times": {"relaxation_and_ground_state": ["The learned potential PET-OMat, first guess at the structure, which DFT may not use (18 atoms): 10 s on 4 vCPUs (AMD EPYC).", "r²SCAN+U+rVV10 single point, 13 runs (18 atoms): from 10 s (60 k-points, light settings) to 82 s (42 k-points, spin-polarised) on 4 vCPUs (AMD EPYC), summing to 8.5 min.", "r²SCAN+U+rVV10 single point, 80 runs (spin-polarised): from 7 s (36 atoms, 16 k-points, light settings) to 31 s (36 atoms, 72 k-points, light settings) on 16 vCPUs (AMD EPYC), summing to 20 min.", "r²SCAN+U+rVV10 search for the lowest filling of the orbitals, 2 runs (18 atoms, spin-polarised, light settings): 2.3 min (12 k-points) and 9.0 min (18 k-points) on 4 vCPUs (AMD EPYC).", "r²SCAN+U+rVV10 search for the lowest filling of the orbitals, 2 runs (36 atoms, 12 k-points, spin-polarised, light settings): 27 s to 7.5 min each on 16 vCPUs (AMD EPYC).", "r²SCAN+U+rVV10 relaxation, 18 runs (spin-polarised): from 21 s (18 atoms, 60 k-points, 2 steps) to 71 s (36 atoms, 126 k-points, 2 steps) on 16 vCPUs (AMD EPYC), summing to 12 min.", "r²SCAN+U+rVV10 single point (18 atoms, 42 k-points, spin-polarised): 1.8 min on 4 vCPUs (AMD EPYC).", "r²SCAN+U+rVV10 single point with band energies, 2 runs (36 atoms, 126 k-points, spin-polarised): 46 s (bands at 31 k-points) and 62 s (bands at 74 k-points) on 16 vCPUs (AMD EPYC).", "Together these used 13 vCPU-hours."]}}